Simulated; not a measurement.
{"formula": "Fe13Si3", "space_group": "Amm2", "property": "Bader charges", "method": {"name": "r²SCAN, with Bader's analysis of the density", "program": "our DFT code", "known_error": "In our tests on over 100 crystals, our DFT code's and VASP's mean charges of an element differed by 0.01 e in the median, and by about 0.3 e at most, in perchlorates, where our DFT code's match a calculation with all the electrons."}, "notes": ["Sites are numbered by element in the order of the structure's list, and are given only where an element's atoms differ by 0.05 e or more.", "A Bader charge is not an oxidation state: in a salt it's usually smaller, and in an alloy it also counts how the atoms share the space.", "Our own script averages the atoms' charges, and gives any maximum of the density on a bond between two like atoms of a non-metal or metalloid to those atoms.", "Electrons between the atoms, as in an electride, count as an atom's unless the density has a maximum there.", "The remaining notes are on the crystal's structure and ground state.", "r²SCAN puts the magnetic metals Cr, Fe and Co too low in energy beside many of their compounds, so one that has been made can seem unstable, most of all where that element is among its competing phases.", "r²SCAN can give a metal moments that are too large, or that the real one lacks, and can choose the wrong order."], "caution": "The crystal's structure or ground state is in some doubt; see the notes after the results.", "values": {"mean_charges_e": {"Fe": 0.05, "Si": -0.22}, "charges_of_unlike_sites_e": {"Fe1": 0.1, "Fe2": -0.05, "Fe3": 0.03, "Fe4": 0.03, "Fe5": 0.01, "Fe6": 0.06, "Fe7": 0.09, "Si1": -0.26, "Si2": -0.2}, "mean_basin_volumes_Å3": {"Fe": 11.2, "Si": 13.2}}, "structure": {"cell": {"a": 5.932, "b": 7.815, "c": 7.982}, "sites": [["Fe", "2a", 0, 0, 0], ["Fe", "2a", 0, 0, 0.4954], ["Fe", "2b", 0.5, 0, 0.5004], ["Fe", "4c", 0.2489, 0, 0.2538], ["Fe", "4d", 0, 0.2469, 0.7523], ["Fe", "4e", 0.5, 0.2449, 0.7528], ["Fe", "8f", 0.2504, 0.249, 0.0018], ["Si", "2b", 0.5, 0, 0.0182], ["Si", "4c", 0.243, 0, 0.7369]], "relaxed_in": "r²SCAN", "starting_structure": "a calculated one from the Alexandria database"}, "ground_state": {"method": "r²SCAN", "program": "our DFT code", "energy_above_hull_meV_per_atom": 57, "magnetic_order": "ferromagnetic"}, "notes_on_the_results": {"notes": ["The remaining notes are on the crystal's structure and ground state.", "Another structure of this formula, one built by analogy in space group Pm-3m, lies 40 meV per atom below the crystal."]}, "run_times": {"this_property": ["Our DFT code, r²SCAN single point with Bader charges (16 atoms, 500 k-points, spin-polarised): 2.0 min on 16 vCPUs (AMD EPYC)."]}}